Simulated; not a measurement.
{"formula": "La2Pd4AuAs3", "space_group": "P-4m2", "property": "optical response and colour of a metal", "method": {"name": "r²SCAN", "program": "dft", "known_error": "In our tests on 21 metals, its reflectance near 633 nm missed the measured one by 4 percentage points in the median, but by 19 to 28 in copper, TiN and AuAl₂, and in an earlier test by 38 in VN."}, "notes": ["The spectrum is that of independent particles, without local fields or spin–orbit coupling. The free electrons' damping isn't calculated, but taken as 0.1 eV. The transitions between bands are smeared by 0.1 eV, and their lifetimes, which would smooth peaks and dips, are left out.", "A reflectance is a flat surface's at normal incidence, and the colour is that of its mirror reflection in daylight. They and ε are means over polarisations. The film is free-standing and has that mean ε, and the sunlight is AM1.5G. The sphere is far smaller than the wavelength, and a value for a range is a mean over photon energy.", "r²SCAN misplaces the f levels of La, so the transitions from or to them are unreliable.", "The lowest plasmon is taken as the first energy at which ε₁ rises through zero with an ε₂ under 2, or under 5 if that zero is sharp. The strongest peak of energy loss can lie far higher. Over 8 eV ε₁ often grazes zero, so the plasmon can be many eV wide, and another zero could have counted. Its energy hasn't been tested against measurement."], "values": {"unscreened_plasma_energy_of_free_electrons_eV": 3.57, "least_unscreened_plasma_energy_over_polarisations_eV": 2.21, "polarisation_of_plasmon_and_onset": "across c", "lowest_plasmon_eV": 12.73, "interband_onset_eV": null, "reflectance_percent": {"450 nm": 44, "550 nm": 44, "633 nm": 43, "650 nm": 44}, "permittivity_at_633_nm": {"ε1": 3.0, "ε2": 13}, "interband_ε2": {"0.5 eV": 71, "0.75 eV": 29, "1 eV": 21, "1.25 eV": 20, "1.5 eV": 18, "2 eV": 13, "3 eV": 11, "5 eV": 7.9}, "colour_CIELAB": {"L*": 72, "a*": -1, "b*": 0, "C*": 1}, "sunlight_absorbed_by_an_opaque_piece_percent": 48, "daylight_through_a_10_nm_film_percent": 32, "width_of_hyperbolic_range_eV": 0.0, "absorption_of_a_small_sphere_in_water_um2_per_um3": {"400 to 700 nm": 18, "700 to 1350 nm": 7.6}, "mean_interband_ε2_from_800_to_2500_nm": 27}, "structure": {"cell": {"a": 4.409, "c": 10.277}, "sites": [["La", "2g", 0, 0.5, 0.2459], ["Pd", "1a", 0, 0, 0], ["Pd", "1b", 0.5, 0.5, 0], ["Pd", "2g", 0, 0.5, 0.6371], ["Au", "1c", 0.5, 0.5, 0.5], ["As", "1d", 0, 0, 0.5], ["As", "2g", 0, 0.5, 0.8722]], "relaxed_in": "r²SCAN", "starting_structure": "a calculated one from the Alexandria database"}, "ground_state": {"method": "r²SCAN", "program": "dft", "energy_above_hull_meV_per_atom": 61, "magnetic_order": "none"}, "notes_on_the_results": {"notes": ["The free electrons' plasma energy is 3.57 eV (4.1 across c and 2.2 along c). The plasmon is given for light polarised across c, where the crystal conducts best. That polarisation's ε₁ first rises through zero at 1.18 eV, but with an ε₂ of 19 that is too damped to count as a plasmon. The lowest zero that is sharp, or has little loss, is the plasmon at 12.73 eV.", "For light polarised across c, the ε₂ of the transitions between bands is already over 1 at 0.3 eV, the lowest energy that is looked at, so no onset is given. A clear window, in which it stays under 1 just above the plasmon, is looked for only where the plasmon lies under 5 eV.", "At 633 nm, by axis, ε is 4.9 + 14i across c and −0.82 + 9.6i along c.", "The absorption of a small sphere of it in water has no strong, clear peak between 0.5 and 5 eV, but rises to 54 μm² per μm³ by 5 eV. The sphere's plasmon needs ε₁ near −3.5 and a small ε₂.", "From 2.53 eV to 3.31 eV, ε₁ is negative for one polarisation and positive for another, and that is the widest of several such stretches. But to count as hyperbolic it has to be larger in size than ε₂ in both, and no such range is 0.05 eV wide. Within that stretch it comes nearest at 3.20 eV, where ε is −0.30 + 10i across c and 2.1 + 11i along c."]}, "run_times": {"this_property": ["r²SCAN single point with independent-particle optics (10 atoms, 294 k-points, 147-point k-mesh for the optics, 183 bands, k·p interpolation between the k-points): 1.7 min on 4 vCPUs (AMD EPYC)."]}}